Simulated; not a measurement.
{"series": "The coherent twin boundary on (1 1 1) in L1₀ crystals", "what_changes": "the crystal", "about": "These values are gathered from the members' own records, and the series may have further members that aren't given here. A pair of members is compared in the methods that have both. The methods disagree on it if two put it in opposite orders, each by more than any stated margin, and it's otherwise too close to tell if one is within that margin. Signs are counted likewise. A percentage is null where the mean size is within the margin. Agreement between methods doesn't show that they're right.", "quantities": [{"quantity": "the fault's energy, in mJ/m²", "methods_and_checks": [{"for": ["TiAl", "CuAu"], "about": "r²SCAN relaxed a member in the DFT code, with plane waves and PAW, and any other functional is a single point on that structure, scaled to its own volume but for HSE06 and TASK. Boundaries of this sort haven't been checked against measurements."}, {"for": ["FeNi", "FePd", "FePt", "CoPt"], "about": "Boundaries of this sort haven't been checked against measurements."}], "members": [{"member": "TiAl", "note": "For 2 of the structures r²SCAN's search found a state with moments on most atoms of an element, of up to 0.6 μB, and up to 1.9 meV an atom lower. The host isn't a magnet, so that was taken as the functional's error, and the state without spin is given.", "r2SCAN": 89.4, "PBEsol": 70.8, "RPBE": 75.3, "LDA": 70.3}, {"member": "FeNi"}, {"member": "FePd"}, {"member": "FePt"}, {"member": "CoPt"}, {"member": "CuAu", "LDA": 8.0}]}]}